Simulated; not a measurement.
{"material": "amorphous Hf₅₅Nb₄₅ oxide", "family": "amorphous high-κ oxides", "design": {"base": "Hf", "second": "Nb", "second_percent": 45, "third": null, "third_percent": 0, "fourth": null, "fourth_percent": 0, "nitrogen": 0}, "nominal_atomic_percent": {"Hf": 17.05, "Nb": 13.95, "O": 68.99}, "method": "One cell of this glass, which learned potentials quenched from the melt and DFT then relaxed. One cell's values scatter about the glass's. Springs kept the hot anions from pairing. So fast a quench leaves more disorder than a real glass has, and the composition may really crystallise or unmix. VASP then calculated the cells in r²SCAN+rVV10 at one k-point, without spin. A cell counts as relaxed if no force is over 0.15 eV/Å. A learned potential proposes how the ions follow a strain or a field, and directions in which it slides are pinned. That can leave one cell's modulus a fifth too high. The moduli are Voigt's averages, an upper bound. Neighbours are counted within 1.32 times the cation's usual distance to its three nearest anions, and their means are over the cations. The mean bond length averages each kind of bond's median. The formation energy is from the elements' crystals and molecules, whose runs had their own cutoff and k-meshes, with no correction. The electrons' responses are plain r²SCAN's. The spectrum is of independent electrons on a finer mesh, with the empty bands raised by HSE06's shift. Tauc's line is fitted where α is 30,000 to 200,000 per cm, and no gap is given where it ends well below the cells' lowest transitions. The index is at 633 nm, from ε∞ in a finite field, with that spectrum's dispersion.", "check_against_measurements": {"summary": "Against measurements on dense films and bulk glasses of oxides and oxynitrides, this method's mean error, and its root-mean-square error in a change, were: density 1% low and 5% (45 cases); Young's modulus 18% low and 21% (29 cases); index 1% high and 3% (34 cases); dielectric constant κ 3% low and 37% (76 cases); Tauc gap 13% low and 23% (31 cases, and 1 with no value). Over amorphous materials of all sorts, they were 1% high and 2% for 50 bond lengths, and 1% high and 13% for 53 coordination numbers. No formation energy or thermal conductivity was compared.", "properties": {"density": {"bar": "met", "least_change_taken_as_resolved": "12%"}, "Young's modulus": {"bar": "missed, with an error in a change of 21% (23% among films), against a bar of 11% and 64% for predicting no change", "least_change_taken_as_resolved": "26%"}, "refractive index": {"bar": "missed, with an error in a change of 4.1% among films, against a bar of 3.5% and 19% for predicting no change", "least_change_taken_as_resolved": "7%"}, "dielectric constant κ": {"bar": "missed, with an error in a change of 37% (45% among films), against a bar of 15% and 90% for predicting no change", "least_change_taken_as_resolved": "57%"}, "Tauc gap": {"bar": "missed, with an error in a change of 23%, against a bar of 9% and 39% for predicting no change", "least_change_taken_as_resolved": "26%"}, "mean bond length": {"bar": "missed, with an error in a change of 2.7% among films, against a bar of 2% and 22% for predicting no change", "least_change_taken_as_resolved": "4%"}, "mean coordination number": {"bar": "missed, with an error in a change of 13% (15% among films), against a bar of 10% and 69% for predicting no change", "least_change_taken_as_resolved": "17%"}}}, "atoms_in_the_cell": {"Hf": 17, "Nb": 14, "O": 69}, "density_g_per_cm3": 7.241, "youngs_modulus_gpa": 140.62, "mean_coordination": 6.355, "mean_bond_length_angstrom": 2.052, "formation_energy_ev_per_atom": -3.329, "static_dielectric_constant": 24.439, "refractive_index": 2.202, "tauc_gap_ev": 4.286, "bulk_modulus_gpa": 117.349, "shear_modulus_gpa": 54.073, "electronic_dielectric_constant": 4.646, "hse06_gap_between_levels_at_gamma_ev": 4.285, "failures": [], "structure_from_the_learned_potential": {"cubic_cell_side_angstrom": 10.796, "positions_angstrom": {"Hf": [[2.032, 10.098, 2.591], [1.692, 9.273, 10.3], [4.677, 1.162, 3.299], [9.501, 9.747, 7.564], [7.31, 7.54, 3.555], [8.222, 3.842, 10.649], [7.888, 1.952, 7.917], [9.303, 2.5, 4.887], [4.679, 7.664, 8.406], [9.111, 4.923, 2.831], [2.549, 6.68, 2.321], [5.255, 4.221, 2.372], [10.538, 8.346, 4.287], [6.006, 6.716, 0.577], [5.098, 3.984, 9.558], [10.069, 4.396, 7.909], [2.83, 1.914, 0.128]], "Nb": [[4.263, 8.555, 5.0], [6.455, 4.474, 5.955], [2.845, 3.319, 7.367], [1.687, 5.669, 5.636], [7.646, 1.378, 1.758], [4.767, 0.324, 8.823], [4.927, 9.624, 1.16], [2.195, 5.89, 9.537], [9.518, 6.865, 10.32], [1.73, 3.04, 3.562], [10.283, 0.894, 10.187], [7.435, 10.458, 5.038], [8.038, 7.156, 6.983], [1.638, 0.416, 5.652]], "O": [[9.186, 7.92, 8.567], [4.466, 9.576, 7.88], [10.585, 3.683, 3.549], [8.334, 1.115, 3.762], [7.196, 1.975, 0.101], [4.419, 5.976, 1.703], [9.319, 0.652, 0.976], [2.932, 0.039, 9.8], [6.397, 4.684, 0.316], [9.349, 6.88, 3.419], [0.186, 7.904, 10.784], [7.056, 5.794, 2.479], [2.532, 3.77, 5.487], [4.32, 3.258, 0.561], [0.024, 5.192, 6.154], [6.614, 7.194, 8.166], [3.781, 3.095, 3.213], [7.926, 7.427, 0.25], [1.064, 10.607, 0.932], [5.159, 8.335, 10.462], [8.792, 0.362, 8.875], [3.051, 8.76, 1.128], [9.452, 2.827, 6.867], [4.391, 7.393, 6.451], [7.045, 6.638, 5.345], [1.2, 8.141, 2.734], [8.693, 0.579, 6.215], [8.233, 4.162, 4.467], [2.645, 7.755, 9.148], [9.676, 8.049, 6.118], [4.085, 9.827, 3.182], [1.324, 7.431, 5.241], [7.038, 2.753, 6.126], [8.502, 9.23, 3.913], [6.95, 3.471, 8.875], [1.683, 2.616, 1.797], [2.003, 5.876, 0.55], [2.919, 4.151, 9.317], [1.897, 5.196, 3.537], [8.538, 3.204, 1.801], [5.497, 4.584, 4.428], [9.552, 5.347, 0.842], [5.813, 0.602, 4.881], [3.76, 7.248, 3.86], [0.585, 10.183, 4.063], [2.812, 1.464, 6.742], [2.577, 1.064, 3.846], [0.577, 1.936, 4.952], [0.964, 1.973, 10.139], [5.543, 10.754, 10.46], [4.964, 4.237, 7.252], [6.223, 0.861, 7.847], [7.604, 9.253, 6.658], [0.42, 5.762, 9.06], [6.182, 2.456, 2.654], [8.813, 5.303, 9.304], [8.27, 5.26, 6.94], [2.545, 5.587, 7.3], [4.656, 5.982, 9.664], [1.095, 3.327, 7.783], [4.035, 2.183, 8.941], [0.412, 10.405, 6.739], [0.141, 10.113, 9.268], [6.013, 8.23, 2.023], [9.448, 2.717, 9.434], [6.097, 8.892, 4.619], [6.263, 0.033, 2.137], [3.691, 0.61, 1.463], [2.914, 9.781, 5.506]]}}, "structure_relaxed_by_dft": {"cubic_cell_side_angstrom": 10.765, "positions_angstrom": {"Hf": [[1.998, 10.096, 2.568], [1.698, 9.224, 10.245], [4.64, 1.173, 3.292], [9.499, 9.72, 7.561], [7.291, 7.529, 3.524], [8.205, 3.835, 10.617], [7.891, 1.931, 7.921], [9.274, 2.49, 4.892], [4.632, 7.593, 8.33], [9.065, 4.917, 2.829], [2.533, 6.684, 2.295], [5.24, 4.224, 2.354], [10.496, 8.345, 4.267], [5.98, 6.708, 0.544], [5.096, 3.949, 9.528], [10.051, 4.403, 7.873], [2.82, 1.905, 0.106]], "Nb": [[4.245, 8.548, 4.963], [6.477, 4.45, 5.936], [2.868, 3.305, 7.349], [1.742, 5.699, 5.629], [7.606, 1.384, 1.747], [4.763, 0.29, 8.77], [4.895, 9.599, 1.133], [2.202, 5.845, 9.515], [9.493, 6.842, 10.296], [1.715, 3.052, 3.548], [10.274, 0.856, 10.19], [7.391, 10.445, 5.033], [8.001, 7.169, 6.969], [1.649, 0.433, 5.642]], "O": [[9.158, 7.884, 8.553], [4.466, 9.51, 7.813], [10.54, 3.688, 3.527], [8.27, 1.112, 3.787], [7.137, 1.966, 0.091], [4.405, 5.979, 1.684], [9.281, 0.646, 1.006], [2.949, 0.015, 9.763], [6.375, 4.68, 0.305], [9.322, 6.872, 3.397], [0.207, 7.866, 0.002], [7.026, 5.772, 2.469], [2.532, 3.784, 5.477], [4.314, 3.241, 0.57], [0.073, 5.207, 6.136], [6.578, 7.139, 8.173], [3.757, 3.122, 3.207], [7.91, 7.423, 0.278], [1.032, 10.59, 0.886], [5.101, 8.304, 10.403], [8.772, 0.337, 8.891], [3.016, 8.729, 1.126], [9.442, 2.819, 6.861], [4.391, 7.324, 6.373], [7.048, 6.63, 5.315], [1.179, 8.142, 2.73], [8.677, 0.557, 6.227], [8.207, 4.166, 4.484], [2.632, 7.725, 9.112], [9.658, 8.061, 6.116], [4.04, 9.799, 3.176], [1.326, 7.449, 5.239], [7.045, 2.718, 6.112], [8.48, 9.219, 3.908], [6.954, 3.466, 8.84], [1.67, 2.59, 1.787], [1.993, 5.808, 0.562], [2.905, 4.084, 9.317], [1.88, 5.208, 3.527], [8.485, 3.195, 1.81], [5.499, 4.56, 4.427], [9.521, 5.319, 0.844], [5.747, 0.593, 4.887], [3.752, 7.227, 3.833], [0.576, 10.186, 4.058], [2.859, 1.448, 6.728], [2.561, 1.076, 3.835], [0.576, 1.956, 4.942], [0.977, 1.945, 10.051], [5.551, 10.71, 10.415], [4.936, 4.199, 7.255], [6.221, 0.84, 7.814], [7.555, 9.21, 6.657], [0.418, 5.749, 9.045], [6.149, 2.452, 2.652], [8.787, 5.289, 9.277], [8.254, 5.259, 6.92], [2.573, 5.603, 7.328], [4.589, 5.941, 9.629], [1.108, 3.333, 7.735], [4.049, 2.15, 8.931], [0.418, 10.414, 6.732], [0.154, 10.052, 9.218], [5.983, 8.219, 1.998], [9.425, 2.687, 9.433], [6.085, 8.873, 4.585], [6.218, 0.035, 2.135], [3.664, 0.602, 1.458], [2.892, 9.748, 5.503]]}}, "run_times": ["melt and quench on the learned potential PET-MAD-S 1.6, 6 runs (100 atoms): 3,947 to 4,728 s each on 4 vCPUs (Intel Xeon).", "r²SCAN+rVV10 relaxation in VASP, 6 runs (100 atoms): 287 to 508 s each on 16 vCPUs (AMD EPYC, Intel Xeon).", "r²SCAN response to a field in VASP, 4 runs (100 atoms): 1,247 to 2,788 s each on 16 vCPUs (AMD EPYC, Intel Xeon).", "r²SCAN+rVV10 force constants in VASP, 4 runs (100 atoms): 535 to 1,155 s each on 16 vCPUs (AMD EPYC, Intel Xeon).", "r²SCAN+rVV10 elastic constants in VASP, 6 runs (100 atoms): 1,023 to 1,636 s each on 16 vCPUs (AMD EPYC, Intel Xeon).", "HSE06 levels in VASP, 4 runs (100 atoms): 189 to 451 s each on 16 vCPUs (AMD EPYC, Intel Xeon).", "r²SCAN optical spectrum in VASP, 4 runs (100 atoms): 554 to 690 s each on 16 vCPUs (Intel Xeon).", "r²SCAN response to a field in VASP (again, by damped steps, as the Born charges had missed their sum rule) (100 atoms): 7,608 s on 16 vCPUs (AMD EPYC)."]}